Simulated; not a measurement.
{"formula": "CeFeGe3", "space_group": "I4mm", "property": "plasma frequency and Fermi velocity", "method": {"name": "r²SCAN", "program": "The DFT code and BoltzTraP2 26.3.1", "known_error": "In our tests on 28 metals, its plasma frequencies missed the measured ones by 13% in the median and were mostly too high, most of all in the magnets Fe and FeSn, at 1.7 and 2.6 times the measured."}, "notes": ["BoltzTraP2 interpolated the bands from 180 irreducible k-points. The sums over the Fermi surface are at 300 K, without spin–orbit coupling. The plasma frequency is Drude's, unscreened. All electrons are taken to have one mean free path λ, which isn't calculated. Correlations that make electrons heavier are left out.", "These are the figures of the magnetic order that is given, and can change much with that order.", "Where Ce's 4f states lie at the Fermi level, their correlation can make the real velocity and plasma frequency far lower.", "The remaining notes are on the crystal's structure and ground state.", "r²SCAN leaves the 4f electron of trivalent Ce at the Fermi level, which can make an insulator a metal. A partly filled 4f shell has several states in r²SCAN, and a calculation can end in one that is up to 0.1 eV per atom above the lowest. r²SCAN puts the magnetic metals Cr, Fe and Co too low in energy beside many of their compounds, so one that has been made can seem unstable, most of all where that element is among its competing phases.", "r²SCAN can give a metal moments that are too large, or that the real one lacks, and can choose the wrong order."], "values": {"plasma_frequency_eV": 2.82, "rms_fermi_velocity_1e5_m_per_s": 3.43, "resistivity_times_mean_free_path_1e-16_ohm_m2": 25.7, "lowest_plasma_frequency_eV": 2.69, "highest_plasma_frequency_eV": 3.07, "resistivity_times_mean_free_path_along_best_axis_1e-16_ohm_m2": 18.9, "resistivity_times_mean_free_path_along_worst_axis_1e-16_ohm_m2": 31.3, "spin_polarisation_of_current_percent": 63}, "structure": {"cell": {"a": 4.32, "c": 9.945}, "sites": [["Ce", "2a", 0, 0, 0], ["Fe", "2a", 0, 0, 0.3273], ["Ge", "2a", 0, 0, 0.5559], ["Ge", "4b", 0, 0.5, 0.2372]], "relaxed_in": "r²SCAN", "starting_structure": "a calculated one from the Materials Project"}, "ground_state": {"method": "r²SCAN", "program": "dft", "energy_above_hull_meV_per_atom": 18, "magnetic_order": "ferrimagnetic"}, "notes_on_the_results": {"notes": ["The plasma frequency is 2.69 eV in the ab plane and 3.07 along c, with a root mean square of 2.82.", "The resistivity times λ is 31.3 × 10⁻¹⁶ Ω m² in the ab plane and 18.9 along c, with a harmonic mean of 25.7.", "The mean plasma frequency is 2.55 eV for the majority spin and 1.21 eV for the minority spin, which add in squares. In these sums the two spins have 0.16 and 0.32 states per eV and atom, with root-mean-square velocities of 5.30 and 1.81 × 10⁵ m/s. With one relaxation time, the current's spin polarisation is 63%, in favour of the majority spin."]}, "run_times": {"this_property": ["r²SCAN single point with band energies (5 atoms, 972 k-points, bands at 89 k-points, spin-polarised): 2.5 min on 4 vCPUs (AMD EPYC).", "r²SCAN single point with band energies, 2 runs (5 atoms, 972 k-points, spin-polarised): 39 s (bands at 320 k-points) and 46 s (bands at 180 k-points) on 16 vCPUs (AMD EPYC).", "BoltzTraP2, band interpolation and Boltzmann transport, 2 runs (5 atoms, 7 bands): 9 s (89 irreducible k-points) and 10 s (180 irreducible k-points) on 4 vCPUs (Intel Xeon).", "Together these used 34 vCPU-minutes."]}}